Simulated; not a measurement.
{"formula": "CaLaCo4B4", "space_group": "P4/mmm", "property": "relaxed structure and formation energy", "method": {"name": "r²SCAN", "program": "dft", "known_error": "On alloys and other crystals with few anions or none in our tests, it missed measured formation enthalpies by 0.05 eV per atom and volumes by 1.5% on average. Its competing phases and elements may have used one too. Put on one zero, their energies agreed within 0.13 meV per atom in nine of ten, but about one magnetic run in fifty ended in another state."}, "notes": ["A learned potential took the relaxation's first steps, and DFT finished it. No distortion of lower symmetry was looked for, except any that an order of spins or orbitals brings, so the crystal may be unstable against one.", "The hull is built from a list of measured and predicted phases of these elements, in the same method. Most of those were relaxed by a learned potential and then loosely by DFT, which in a few left the potential's cell as it was.", "In our tests the cohesive energies of 22 transition metals missed by 0.4 eV per atom on average, and a compound carries its elements' errors in proportion.", "The states at the Fermi level are averaged over about 0.1 eV.", "A label such as B1 counts that element's sites, in the structure's order.", "Our list of phases has no other structure of this formula, so none was compared.", "r²SCAN puts the magnetic metals Cr, Fe and Co too low in energy beside many of their compounds, so one that has been made can seem unstable, most of all where that element is among its competing phases. In our tests, the formation energies of CoSb, Co₂P, Zr₂Co, HfCo₂, FeGe, FeSi and Cr₃Si lay about 0.1 to 0.2 eV per atom above measured ones, but those of Pt's alloys with Cr or Fe (CrPt₃, FePt, FePt₃ and Fe₃Pt) lay about as far below."], "values": {"formation_energy_eV_per_atom": -0.389, "energy_above_hull_meV_per_atom": 3, "cohesive_energy_eV_per_atom": 5.36, "band_gap_eV": 0.0, "states_at_fermi_level_per_eV_per_atom": 0.35, "unenhanced_sommerfeld_coefficient_mJ_per_K2_per_mol_of_atoms": 0.82, "density_g_per_cm3": 5.95, "volume_Å3_per_atom": 12.78, "magnetic_order": "none", "dimensions_of_bonding": 3, "is_polar": false, "nearest_neighbours_Å": {"Co–B": 1.95, "Ca–B": 3.01, "La–B": 3.07}, "neighbours": {"Ca": "10 B (8 at 3.01 and 2 at 3.28 Å), 8 Co at 3.03 Å and 4 Ca at 3.57 Å", "La": "10 B (8 at 3.07 and 2 at 3.37 Å), 8 Co at 3.13 Å and 4 La at 3.57 Å", "Co": "4 B (2 at 1.95 and 2 at 1.97 Å), 4 Co at 2.52 Å, 2 Ca at 3.03 Å and 2 La at 3.13 Å", "B1": "4 Co at 1.97 Å and 4 La at 3.07 Å", "B2": "4 Co at 1.95 Å and 4 Ca at 3.01 Å"}, "lowest_mixture_of_other_formulas": [{"formula": "CaCo2B2", "space_group": "I4/mmm", "share_of_atoms": 0.5, "formation_energy_eV_per_atom": -0.346, "structure_is_from": "OQMD"}, {"formula": "LaCo2B2", "space_group": "I4/mmm", "share_of_atoms": 0.5, "formation_energy_eV_per_atom": -0.437, "structure_is_from": "the Materials Project"}], "energy_above_that_mixture_meV_per_atom": 3}, "structure": {"cell": {"a": 3.567, "c": 10.045}, "sites": [["Ca", "1a", 0, 0, 0], ["La", "1d", 0.5, 0.5, 0.5], ["Co", "4i", 0, 0.5, 0.2436], ["B", "2g", 0, 0, 0.3266], ["B", "2h", 0.5, 0.5, 0.1644]], "relaxed_in": "r²SCAN", "before_relaxation": {"source": "a guess, made by putting other elements into another crystal's structure, and relaxing or resizing it with learned potentials", "space_group": "P4/mmm", "cell": {"a": 3.589, "c": 10.009}, "sites": [["Ca", "1a", 0, 0, 0], ["La", "1d", 0.5, 0.5, 0.5], ["Co", "4i", 0, 0.5, 0.2444], ["B", "2g", 0, 0, 0.3274], ["B", "2h", 0.5, 0.5, 0.1692]]}}, "notes_on_the_results": {"notes": ["The formation energy is relative to fcc Ca, double hcp La, ferromagnetic fcc Co (lower in r²SCAN than its usual form) and α-rhombohedral B.", "The relaxed crystal is itself among the listed phases, one built by analogy with a form of GdYCo₄B₄.", "No lower state came from starting with parallel or opposed spins."]}, "run_times": {"relaxation_and_ground_state": ["The learned potential PET-OMat, first guess at the structure, which DFT may not use (10 atoms): 9 s on 4 vCPUs (AMD EPYC).", "r²SCAN single point, 9 runs: from 13 s (10 atoms, 256 k-points, light settings) to 29 s (20 atoms, 128 k-points, spin-polarised, light settings) on 4 vCPUs (AMD EPYC), summing to 3.3 min.", "r²SCAN single point (20 atoms, 128 k-points, spin-polarised, light settings): 13 s on 16 vCPUs (AMD EPYC).", "r²SCAN relaxation (10 atoms, 288 k-points, 5 steps): 28 s on 4 vCPUs (AMD EPYC).", "r²SCAN single point with band energies (10 atoms, 384 k-points, bands at 164 k-points): 12 s on 16 vCPUs (AMD EPYC).", "Together these used 22 vCPU-minutes."]}}